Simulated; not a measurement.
{"formula": "C18H14N2O4Zn", "space_group": "C2/c", "property": "relaxed structure and formation energy", "method": {"name": "r²SCAN+rVV10", "program": "dft", "known_error": "On molecular and organic crystals with hydrogen in our tests, none with a Hubbard U, it put 14 formation energies 0.1 eV per atom below their measured enthalpies, and made volumes 5% too small, on average. Its competing phases and elements may have used any of our builds. Put on one zero, their energies agreed within 0.13 meV per atom in nine of ten, but about one magnetic run in fifty ended in another state."}, "notes": ["The hull is built from a list of measured and predicted phases of these elements, in the same method. Most of those were relaxed by a learned potential and then loosely by DFT, which in a few left the potential's cell as it was.", "The formation energy leaves out zero-point energy, which matters with so much hydrogen.", "An organic compound can lie far above the hull and still keep, since its bonds change only over high barriers.", "The groups are judged by their atoms' distances, and leave out bonds to metals.", "A label such as H1 counts that element's sites, in the structure's order.", "The formation energy is relative to N₂ molecules, H₂ molecules, hcp Zn, graphite and O₂ molecules.", "Our list of phases has no other structure of this formula, so none was compared.", "The gap in r²SCAN+rVV10 is typically 20 to 30% too narrow, by our tests."], "values": {"formation_energy_eV_per_atom": -0.236, "energy_above_hull_meV_per_atom": 190, "cohesive_energy_eV_per_atom": 5.21, "band_gap_eV": 3.48, "gap_is_direct": false, "least_direct_gap_eV": 3.51, "density_g_per_cm3": 1.59, "volume_Å3_per_atom": 10.39, "magnetic_order": "none", "covalent_groups_of_non_metals_per_formula_unit": {"C5H5N": 2, "C8H4O4": 1}, "dimensions_of_bonding": 1, "is_polar": false, "nearest_neighbours_Å": {"H–C": 1.08, "C–O": 1.24, "N–C": 1.34, "C–C": 1.38, "Zn–O": 1.95}, "neighbours": {"N": "2 C at 1.34 Å (119° apart) and 1 Zn at 2.02 Å", "H1, H2, H3, H4, H5, H6 and H7": "1 C at 1.08 to 1.09 Å", "Zn": "2 O at 1.95 Å and 2 N at 2.02 Å [ZnO₂N₂ tetrahedron, angles 99 to 122°]", "C1 and C3": "1 H at 1.08 to 1.09 Å, 1 N at 1.34 Å and 1 C at 1.38 Å (N–C–C 122°)", "C2, C4, C6, C8 and C9": "1 H at 1.08 Å and 2 C at 1.38 to 1.40 Å (C–C–C 119 to 120°)", "C5": "2 O at 1.24 and 1.29 Å (124° apart) and 1 C at 1.50 Å", "C7": "3 C (2 at 1.40 and 1 at 1.50 Å)", "O1": "1 C at 1.29 Å and 1 Zn at 1.95 Å (C–O–Zn 110°)", "O2": "1 C at 1.24 Å"}, "lowest_mixture_of_other_formulas": [{"formula": "C", "share_of_atoms": 0.449}, {"formula": "NH3·H2O", "space_group": "Pbca", "share_of_atoms": 0.359, "formation_energy_eV_per_atom": -0.675}, {"formula": "H2O", "space_group": "R-3", "share_of_atoms": 0.077, "formation_energy_eV_per_atom": -1.067, "structure_is_from": "the Materials Project"}, {"formula": "CH4", "space_group": "I-43m", "share_of_atoms": 0.064, "formation_energy_eV_per_atom": -0.258, "structure_is_from": "the Materials Project"}, {"formula": "ZnO", "space_group": "P6_3mc", "share_of_atoms": 0.051, "formation_energy_eV_per_atom": -1.665, "structure_is_from": "the Materials Project"}], "energy_above_that_mixture_meV_per_atom": 190}, "structure": {"cell": {"a": 20.093, "b": 6.247, "c": 13.754, "beta": 110.12}, "sites": [["N", "8f", 0.0535, 0.2167, 0.1853], ["H", "8f", 0.0284, 0.0028, 0.8602], ["H", "8f", 0.0401, 0.2735, 0.5812], ["H", "8f", 0.1401, 0.4187, 0.2254], ["H", "8f", 0.1638, 0.1881, 0.5936], ["H", "8f", 0.148, 0.0747, 0.8682], ["H", "8f", 0.2156, 0.1666, 0.1687], ["H", "8f", 0.2409, 0.373, 0.548], ["Zn", "4e", 0, 0.4112, 0.25], ["C", "8f", 0.026, 0.027, 0.1458], ["C", "8f", 0.0646, 0.123, 0.6134], ["C", "8f", 0.1205, 0.263, 0.1933], ["C", "8f", 0.1338, 0.0755, 0.6217], ["C", "8f", 0.1211, 0.4889, 0.9014], ["C", "8f", 0.1622, 0.1215, 0.1624], ["C", "8f", 0.1874, 0.3639, 0.9529], ["C", "8f", 0.1928, 0.1511, 0.9255], ["C", "8f", 0.245, 0.4616, 0.0276], ["O", "8f", 0.0709, 0.3868, 0.8326], ["O", "8f", 0.1174, 0.32, 0.4232]], "relaxed_in": "r²SCAN+rVV10", "before_relaxation": {"source": "a measured one from the Crystallography Open Database", "space_group": "C2/c", "cell": {"a": 20.054, "b": 6.299, "c": 14.761, "beta": 111.5}, "sites": [["N", "8f", 0.0494, 0.1981, 0.1842], ["H", "8f", 0.0249, 0.0258, 0.8535], ["H", "8f", 0.0332, 0.2612, 0.5809], ["H", "8f", 0.1359, 0.3783, 0.2115], ["H", "8f", 0.146, 0.172, 0.5784], ["H", "8f", 0.157, 0.0972, 0.8691], ["H", "8f", 0.1971, 0.1532, 0.1447], ["H", "8f", 0.241, 0.3996, 0.5457], ["Zn", "4e", 0, 0.3935, 0.25], ["C", "8f", 0.0209, 0.0111, 0.1462], ["C", "8f", 0.0551, 0.1297, 0.6069], ["C", "8f", 0.1145, 0.2473, 0.1839], ["C", "8f", 0.1214, 0.0777, 0.6057], ["C", "8f", 0.1237, 0.4997, 0.894], ["C", "8f", 0.1514, 0.1135, 0.1447], ["C", "8f", 0.189, 0.3689, 0.9488], ["C", "8f", 0.1947, 0.1594, 0.9221], ["C", "8f", 0.2447, 0.4579, 0.0271], ["O", "8f", 0.0742, 0.4041, 0.8246], ["O", "8f", 0.1209, 0.3122, 0.415]]}}, "measured": ["Measured at 173 K: a = 20.054 Å, b = 6.299 Å, c = 14.761 Å and β = 111.50° (Wang et al., Acta Crystallographica E, 2010; COD 2226536). The relaxed volume is 6.6% smaller. In the measured cell, the relaxed fractional coordinates put every atom but H within 0.28 Å of its measured place, and every H within 0.42 Å. A measured place of H is often rough, above all where it was found with X-rays, which hardly see H and put it too near the atom that it is bonded to."], "notes_on_the_results": {"notes": ["DFT reaches this structure both by itself and after a learned potential has taken the relaxation's first steps. No distortion of lower symmetry was looked for, except any that an order of spins or orbitals brings, so the crystal may be unstable against one.", "Its volume ends 7% smaller and its cell's c ends 7% shorter than in the measured structure from which it began. The calculation leaves out thermal and zero-point expansion.", "The strongest bonds, judged by their lengths, form chains, and the shortest contact between those is H–H at 2.14 Å. Between atoms other than H it is C–O at 3.05 Å.", "No moments survive from a start with parallel spins.", "The band gap is indirect, from a point near k = (0, 0.27, 0) to the zone-boundary point k = (1, 0, 0). The least direct gap lies at the zone-boundary point k = (1, 0, 0). Here k is in the reciprocal axes of the conventional cell."]}, "run_times": {"relaxation_and_ground_state": ["The learned potential PET-MAD, first guess at the structure, which DFT may not use (78 atoms): 2.5 min on 4 vCPUs (AMD EPYC).", "r²SCAN+rVV10 single point, 2 runs (78 atoms, 16 k-points, spin-polarised): 16 to 28 s each on 16 vCPUs (AMD EPYC).", "r²SCAN+rVV10 relaxation, 5 runs (78 atoms): from 11 s (16 k-points, 2 steps) to 51 s (16 k-points, 15 steps) on 16 vCPUs (AMD EPYC), summing to 2.4 min.", "r²SCAN+rVV10 single point with band energies, 2 runs (78 atoms, 16 k-points): 33 s (bands at 45 k-points) and 35 s (bands at 60 k-points) on 16 vCPUs (AMD EPYC).", "Together these used 78 vCPU-minutes."]}}